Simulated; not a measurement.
{"formula": "AgSbF6", "space_group": "Fm-3m", "property": "effective masses", "method": {"name": "r²SCAN without spin–orbit coupling or phonons, as the bare bands' conductivity masses, averaged over each edge's carriers at 300 K", "program": "The DFT code and BoltzTraP2 26.3.1", "known_error": "We have no test on bands as narrow as its holes', whose masses depend strongly on the functional, and whose real carriers often hop as small polarons, while in our tests the electrons' masses of 12 semiconductors were 8% off HSE06's."}, "notes": ["The distance to the next band is the least at one k-point, among the states within 0.1 eV of the edge.", "Spin–orbit coupling on its heavy atoms can change the masses markedly.", "The remaining notes are on the crystal's structure and ground state.", "r²SCAN puts Cu's and Ag's filled d levels too high, so such a compound's gap is typically 1 to 2 eV too narrow, and can close."], "caution": "The crystal's structure or ground state is in some doubt; see the notes after the results.", "values": {"electron_mass_mₑ": 0.6, "electron_density_of_states_mass_mₑ": 0.59, "effective_density_of_conduction_states_at_300_K_per_cm3": 1.1e+19, "conduction_bottom_at": "Γ", "distance_to_the_next_conduction_band_eV": 4.54, "hole_mass_mₑ": 3.6, "hole_density_of_states_mass_mₑ": 15, "effective_density_of_valence_states_at_300_K_per_cm3": 1.4e+21, "valence_top_at": "X", "distance_to_the_next_valence_band_eV": 0.0}, "structure": {"cell": {"a": 8.64}, "sites": [["Ag", "4a", 0, 0, 0], ["Sb", "4b", 0.5, 0.5, 0.5], ["F", "24e", 0.2802, 0, 0]], "relaxed_in": "r²SCAN", "starting_structure": "a calculated one from the Open Quantum Materials Database"}, "ground_state": {"method": "r²SCAN", "program": "dft", "energy_above_hull_meV_per_atom": 19, "magnetic_order": "none"}, "notes_on_the_results": {"notes": ["The valence band comes within 0.02 eV of its top at Γ too.", "The remaining notes are on the crystal's structure and ground state.", "The crystal lies 19 meV per atom above another structure of this formula, a measured one (COD 1509330) in space group Ia-3."]}, "run_times": {"this_property": ["r²SCAN single point with band energies, 4 runs (8 atoms, 4×4×4 k-mesh): from 5 s (bands at 1 k-point) to 13 s (bands at 88 k-points) on 4 vCPUs (AMD EPYC), summing to 35 s.", "r²SCAN single point with band energies, 2 runs (8 atoms, 4×4×4 k-mesh, bands at 320 k-points): 7 to 8 s each on 16 vCPUs (AMD EPYC).", "BoltzTraP2, band interpolation and Boltzmann transport (8 atoms, 3 bands, 191 irreducible k-points): 5 s on 4 vCPUs (AMD EPYC).", "Together these used 6.7 vCPU-minutes."]}}